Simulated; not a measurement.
{"formula": "CaMnAs2", "space_group": "P4/nmm", "property": "magnetocrystalline anisotropy and orbital moments", "method": {"name": "r²SCAN with spin–orbit coupling, in the projected form, by second variation, summed by tetrahedra", "program": "dft", "known_error": "On 20 ferromagnetic metals in our tests, given their measured structures and orders, it had the measured easy direction for 16 and the anisotropy constant within a factor of two for 10, but another order can reverse its sign. r²SCAN has no unique form for spins that can tilt. On 60 random magnets with small cells, in the DFT code but with smearing, older PAW data and coarser k-meshes, the spin–orbit part in its multicollinear form, which we trust less, differed from the projected form's by a median of 21%, and had the other sign for 6. In the projected form, second variation came within 10% of self-consistent runs for 56 of the 58 of those that had both."}, "notes": ["In the calculated order, spins are opposed in all of the Mn–Mn pairs at 2.81 Å and in none at 3.98 Å. The real crystal's pattern can be another.", "The anisotropy is for 0 K, and includes the dipolar energy. We haven't tested the orbital moments against measurements.", "An element's sites are numbered as they come in the structure.", "The remaining notes are on the crystal's structure and ground state.", "r²SCAN can give a metal moments that are too large, or that the real one lacks, and can choose the wrong order."], "values": {"anisotropy_constant_MJ_per_m3": 0.31, "anisotropy_energy_meV_per_magnetic_atom": 0.17, "easy_axis": "c", "direction_is_clear_of_the_k_point_error": true, "orbital_moments_μB": {"spins along c": {"Mn": 0.018}, "spins along a": {"Mn": 0.016}}}, "structure": {"origin_choice": 2, "cell": {"a": 3.975, "c": 10.65}, "sites": [["Ca", "2c", 0.25, 0.25, 0.2813], ["Mn", "2a", 0.75, 0.25, 0], ["As", "2b", 0.75, 0.25, 0.5], ["As", "2c", 0.25, 0.25, 0.8528]], "relaxed_in": "r²SCAN", "starting_structure": "a calculated one from the Alexandria database"}, "ground_state": {"method": "r²SCAN", "program": "dft", "energy_above_hull_meV_per_atom": 25, "magnetic_order": "antiferromagnetic"}, "notes_on_the_results": {"notes": ["Spin–orbit coupling is added to the collinear state by second variation. In r²SCAN the spin moments within atomic spheres are Mn ±3.81, As1 ±0.03 μB.", "The easy axis is c. Spins at right angles to it, along a, cost 0.165 meV per magnetic atom more, so K = 0.315 MJ/m³, to within about 0.007 from the k-points and how they are summed.", "In meV per magnetic atom, the energy along a less that along c is made of +0.093 from spin–orbit coupling in second variation with smearing, −0.002 from removing the smearing and +0.074 from the dipolar fields between the atoms (without a sample's shape). Half the change in each element's spin–orbit energy is Ca +0.001, Mn +0.055, As +0.037. That splits what two elements cause together equally between them, and would add up to the first part if second order were exact.", "Orbital moments are means over a site's atoms, projected on orthogonalised (Löwdin) atomic orbitals, in second variation, and positive where parallel to the atom's spin.", "The dipolar part is summed over the spin density of the run without spin–orbit coupling. It leaves out each atom's field on itself, taking an atom to be all the points that lie nearest to it. With touching spheres as the atoms, it would be +0.076 meV per magnetic atom, in place of +0.074.", "In its projected form, r²SCAN sees the spin density only along the direction that is being tested, so a tilt of the spins away from that direction has no exchange field.", "The finest k-mesh has 2,304 points. The directions' energies are summed on it by tetrahedra, which have no smearing but converge more slowly with the k-mesh. The density, the spin and orbital moments and the elements' shares have a Gaussian smearing of 0.1 eV. The PAW data and the cutoff, of 528 eV, are the defaults of the DFT code."]}, "run_times": {"this_property": ["r²SCAN single point (8 atoms, 288 k-points, spin-polarised): 33 s on 4 vCPUs (Intel Xeon).", "NumPy and SciPy, dipolar sum over the spin density: 4 s on 4 vCPUs (Intel Xeon).", "r²SCAN single point with force-theorem magnetic anisotropy, continued from the converged state (8 atoms, 288 k-points, 2,304-point k-mesh for the non-self-consistent bands, spin-polarised): 3.7 min on 4 vCPUs (Intel Xeon).", "Together these used 17 vCPU-minutes."]}}